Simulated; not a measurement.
{"material": "Pt(001) on BiOCl(001) (matlockite structure)", "family": "metal films on oxides and halides", "design": {"metal": "Pt(001)", "substrate": "BiOCl(001)"}, "interface": "Pt(001) on BiOCl(001) (matlockite structure)", "metal_structure": "fcc", "model": "A clean film on a clean face, at 0 K. It is strained to a common cell with at least six of its atoms to a layer, and never to a smaller one or a multiple of that, even where the two lattices match, so it usually meets the face at many different sites. The work of adhesion is the work to part them, or twice the metal's surface energy if that is less. The contact angle follows from it by the Young–Dupré equation.", "method": "r²SCAN+rVV10 with PAW at 450 eV, in the DFT code. The learned potential PET-MAD searched for the face's reconstruction and the film's placing, and DFT relaxed the lowest that it found, with the ceramic's lower half held and the film's outer layers rigid. There is no dipole correction. Each material's crystal and surface energy, and an insulator's band edges, were calculated once beforehand, and aren't among this design's timed runs.", "check_against_measurements": {"summary": "The work of adhesion was compared with published wetting, mostly read at second hand (Harding 1970, Ogino 1973, Li 1992, Gladkikh 2015, and others). Nearly all is of liquid drops, whose works were divided by 0.78, the median ratio of the liquids' measured tensions to the calculated surface energies. On 46 pairs, changes were 0.73 J/m² off, against 0.84 for predicting none, but changes of substrate alone were no better than predicting none, and Fe, Co and Ni on silica came out about 1 J/m² too low. So the least change is supported only for a change of metal. A single contact angle, fitted to all pairs, does better, at 0.60. Pairs that reacted in the laboratory were left out, though some are allowed here, such as Ti on MgO. The angle was not scored, and the height and the barrier are unchecked. Three pairs that were found later, on Y₂O₃ and BaTiO₃, were missed by 0.4 to 0.6 J/m², and leave those figures nearly as they are. Only 16 of the listed crystals were compared, so the rest are unchecked, as are films of Sb, Bi and compounds.", "properties": {"work of adhesion": {"bar": "missed, with an error in a change of 0.73 J/m² where at most 0.45 was allowed, and 73% of signs right where 80% were needed", "least_change_taken_as_resolved": "0.8 J/m²"}}, "failed": {"a work of adhesion's change between two substrates": "an error in a change of 0.68 J/m², against a bar of 0.45 and 0.60 for predicting no change"}}, "warnings": ["A barrier below about 1 eV may be no barrier at all, since r²SCAN's Fermi level stops near its own conduction edge, which lies up to 0.8 eV below HSE06's.", "There is no spin–orbit coupling, which weakens the bonds of metallic bismuth, and lowers the conduction edge of a compound of lead or bismuth."], "work_of_adhesion_J_per_m2": 0.55, "work_to_part_J_per_m2": 0.55, "work_to_part_before_sides_relax_J_per_m2": 0.61, "work_to_part_by_PET_MAD_J_per_m2": 0.13, "given_back_as_sides_relax_J_per_m2": {"film": 0.04, "ceramic": 0.02}, "contact_angle_degrees": 141, "metal_surface_energy_J_per_m2": 2.5, "ceramic_surface_energy_mean_of_both_faces_J_per_m2": 0.21, "first_layer_above_highest_ceramic_atom_angstrom": 2.55, "first_layer_to_nearest_ceramic_atom": {"Pt–Cl": {"least_angstrom": 2.57, "mean_angstrom": 3.03, "film_atoms": 10, "film_atoms_near_the_least": 4, "near_means_within_angstrom": 0.35}, "Pt–Bi": {"least_angstrom": 4.02, "mean_angstrom": 4.22, "film_atoms": 10, "film_atoms_near_the_least": 8, "near_means_within_angstrom": 0.35}, "Pt–O": {"least_angstrom": 5.21, "mean_angstrom": 5.27, "film_atoms": 10, "film_atoms_near_the_least": 10, "near_means_within_angstrom": 0.35}}, "in_the_top_angstrom_of_a_cell_of_the_bare_face": "1 Cl", "area_angstrom2": 75.5, "film_principal_strains": [-0.0099, -0.0099], "angle_as_laid_between_film_shortest_in_plane_bond_and_face_shortest_repeat_degrees": 8.1, "k_mesh": [3, 3, 1], "electron_barrier_with_HSE06_edges_eV": 0.34, "ceramic_HSE06_gap_on_its_mesh_eV": 3.64, "barrier_range_over_the_middle_atoms_eV": 0.17, "barrier_definition": "The bulk's HSE06 conduction edge, lined up on the electrostatic potential at the slab's middle atoms, less the slab's r²SCAN+rVV10 Fermi level. The range is the span of those atoms' line-ups. That span is between single sites of a thin, relaxed slab, and isn't the mean's error. In 173 test designs the innermost atoms alone moved the mean by at most about 0.25 eV.", "bulk_HSE06_and_r2SCAN_edges_seconds_on_16_CPUs": 21, "crystals": ["BiOCl is indexed in P4/nmm, with a = 3.887 Å, c = 7.375 Å, as DFT relaxed it. It started from the Crystallography Open Database's entry 4509949, which PET-MAD relaxed first."], "structure_relaxed_by_PET_MAD": {"cell_angstrom": [[3.887, 7.774, 0.0], [-7.774, 3.887, 0.0], [0.0, 0.0, 32.2]], "elements": ["Cl", "Cl", "Cl", "Cl", "Cl", "Bi", "Bi", "Bi", "Bi", "Bi", "O", "O", "O", "O", "O", "O", "O", "O", "O", "O", "Bi", "Bi", "Bi", "Bi", "Bi", "Cl", "Cl", "Cl", "Cl", "Cl", "Cl", "Cl", "Cl", "Cl", "Cl", "Bi", "Bi", "Bi", "Bi", "Bi", "O", "O", "O", "O", "O", "O", "O", "O", "O", "O", "Bi", "Bi", "Bi", "Bi", "Bi", "Cl", "Cl", "Cl", "Cl", "Cl", "Pt", "Pt", "Pt", "Pt", "Pt", "Pt", "Pt", "Pt", "Pt", "Pt", "Pt", "Pt", "Pt", "Pt", "Pt", "Pt", "Pt", "Pt", "Pt", "Pt", "Pt", "Pt", "Pt", "Pt", "Pt", "Pt", "Pt", "Pt", "Pt", "Pt", "Pt", "Pt", "Pt", "Pt", "Pt", "Pt", "Pt", "Pt", "Pt", "Pt"], "positions_angstrom": [[-1.946, 3.884, 5.5], [-1.946, 7.771, 5.5], [-5.833, 3.884, 5.5], [1.941, 3.884, 5.5], [1.941, 7.771, 5.5], [-3.888, 5.828, 6.869], [-3.888, 9.715, 6.869], [-0.002, 1.941, 6.869], [-0.002, 5.828, 6.869], [-0.002, 9.715, 6.869], [-3.888, 3.884, 8.122], [-3.888, 7.771, 8.122], [3.885, 7.771, 8.122], [-0.002, 3.884, 8.122], [-0.002, 7.771, 8.122], [-1.945, 5.828, 8.122], [-1.945, 9.715, 8.122], [-5.832, 5.828, 8.122], [1.942, 5.828, 8.122], [-1.945, 1.941, 8.122], [-1.946, 3.884, 9.376], [-1.946, 7.771, 9.376], [-5.833, 3.884, 9.376], [1.941, 3.884, 9.376], [1.941, 7.771, 9.376], [-3.887, 5.83, 10.712], [-3.887, 9.717, 10.712], [-0.0, 1.943, 10.712], [0.0, 5.83, 10.712], [-3.887, 1.943, 10.712], [-1.945, 3.862, 13.032], [-1.93, 7.759, 13.032], [-5.82, 3.859, 13.032], [1.949, 3.867, 13.033], [1.943, 7.761, 13.032], [-3.878, 5.812, 14.315], [-3.889, 9.699, 14.315], [0.01, 1.914, 14.316], [-0.002, 5.8, 14.316], [0.005, 9.692, 14.303], [-3.884, 3.873, 15.601], [-3.875, 7.751, 15.602], [3.893, 7.751, 15.614], [0.003, 3.863, 15.602], [0.011, 7.741, 15.603], [-1.936, 5.807, 15.615], [-1.946, 9.688, 15.602], [-5.823, 5.802, 15.601], [1.949, 5.811, 15.604], [-1.928, 1.924, 15.604], [-1.946, 3.849, 16.831], [-1.93, 7.766, 16.832], [-5.81, 3.856, 16.829], [1.95, 3.864, 16.824], [1.934, 7.758, 16.833], [-3.94, 5.805, 18.263], [-3.886, 9.624, 18.272], [0.017, 1.981, 18.266], [0.08, 5.789, 18.279], [0.007, 9.692, 18.146], [-0.77, 13.875, 20.626], [-1.15, 11.165, 20.815], [-1.489, 8.449, 20.815], [1.976, 13.522, 20.829], [-3.501, 14.329, 20.624], [-3.851, 11.583, 20.829], [-4.193, 8.834, 20.632], [1.563, 10.821, 20.816], [-6.552, 11.997, 20.815], [-3.044, 17.064, 20.628], [0.771, 15.092, 22.719], [0.422, 12.37, 22.756], [0.033, 9.631, 22.769], [-0.357, 6.894, 22.756], [-1.918, 15.463, 22.582], [-2.281, 12.777, 22.72], [-2.704, 10.021, 22.756], [-4.598, 15.834, 22.723], [-5.002, 13.129, 22.756], [-5.426, 10.373, 22.722], [-0.744, 13.904, 24.737], [-1.133, 11.183, 24.737], [-1.521, 8.463, 24.737], [1.977, 13.515, 24.737], [-3.465, 14.293, 24.737], [-3.853, 11.572, 24.737], [-4.242, 8.851, 24.737], [1.588, 10.795, 24.737], [-6.574, 11.961, 24.737], [-3.076, 17.014, 24.737], [0.811, 15.07, 26.7], [0.422, 12.349, 26.7], [0.034, 9.629, 26.7], [-0.355, 6.908, 26.7], [-1.91, 15.459, 26.7], [-2.299, 12.738, 26.7], [-2.687, 10.017, 26.7], [-4.631, 15.848, 26.7], [-5.019, 13.127, 26.7], [-5.408, 10.406, 26.7]]}, "structure_relaxed_by_DFT": {"cell_angstrom": [[3.887, 7.774, 0.0], [-7.774, 3.887, 0.0], [0.0, 0.0, 32.2]], "elements": ["Cl", "Cl", "Cl", "Cl", "Cl", "Bi", "Bi", "Bi", "Bi", "Bi", "O", "O", "O", "O", "O", "O", "O", "O", "O", "O", "Bi", "Bi", "Bi", "Bi", "Bi", "Cl", "Cl", "Cl", "Cl", "Cl", "Cl", "Cl", "Cl", "Cl", "Cl", "Bi", "Bi", "Bi", "Bi", "Bi", "O", "O", "O", "O", "O", "O", "O", "O", "O", "O", "Bi", "Bi", "Bi", "Bi", "Bi", "Cl", "Cl", "Cl", "Cl", "Cl", "Pt", "Pt", "Pt", "Pt", "Pt", "Pt", "Pt", "Pt", "Pt", "Pt", "Pt", "Pt", "Pt", "Pt", "Pt", "Pt", "Pt", "Pt", "Pt", "Pt", "Pt", "Pt", "Pt", "Pt", "Pt", "Pt", "Pt", "Pt", "Pt", "Pt", "Pt", "Pt", "Pt", "Pt", "Pt", "Pt", "Pt", "Pt", "Pt", "Pt"], "positions_angstrom": [[-1.946, 3.884, 5.5], [-1.946, 7.771, 5.5], [-5.833, 3.884, 5.5], [1.941, 3.884, 5.5], [1.941, 7.771, 5.5], [-3.888, 5.828, 6.869], [-3.888, 9.715, 6.869], [-0.002, 1.941, 6.869], [-0.002, 5.828, 6.869], [-0.002, 9.715, 6.869], [-3.888, 3.884, 8.122], [-3.888, 7.771, 8.122], [3.885, 7.771, 8.122], [-0.002, 3.884, 8.122], [-0.002, 7.771, 8.122], [-1.945, 5.828, 8.122], [-1.945, 9.715, 8.122], [-5.832, 5.828, 8.122], [1.942, 5.828, 8.122], [-1.945, 1.941, 8.122], [-1.946, 3.884, 9.376], [-1.946, 7.771, 9.376], [-5.833, 3.884, 9.376], [1.941, 3.884, 9.376], [1.941, 7.771, 9.376], [-3.887, 5.83, 10.712], [-3.887, 9.717, 10.712], [0.0, 1.943, 10.712], [0.0, 5.83, 10.712], [-3.887, 1.943, 10.712], [-1.945, 3.866, 12.984], [-1.931, 7.765, 12.984], [-5.819, 3.864, 12.984], [1.948, 3.872, 12.983], [1.942, 7.765, 12.984], [-3.874, 5.814, 14.318], [-3.883, 9.702, 14.319], [0.011, 1.916, 14.319], [0.0, 5.806, 14.319], [0.009, 9.696, 14.326], [-3.883, 3.877, 15.584], [-3.874, 7.756, 15.574], [3.893, 7.754, 15.595], [0.002, 3.864, 15.573], [0.01, 7.745, 15.587], [-1.937, 5.81, 15.595], [-1.945, 9.693, 15.584], [-5.821, 5.804, 15.573], [1.948, 5.815, 15.573], [-1.926, 1.926, 15.586], [-1.937, 3.854, 16.839], [-1.936, 7.768, 16.842], [-5.81, 3.864, 16.838], [1.95, 3.868, 16.816], [1.936, 7.752, 16.842], [-3.947, 5.832, 18.191], [-3.907, 9.629, 18.183], [0.039, 1.988, 18.191], [0.075, 5.772, 18.186], [0.006, 9.7, 18.07], [-0.767, 13.875, 20.646], [-1.16, 11.17, 20.78], [-1.501, 8.447, 20.778], [1.974, 13.523, 20.818], [-3.507, 14.327, 20.644], [-3.857, 11.586, 20.818], [-4.2, 8.841, 20.659], [1.561, 10.826, 20.782], [-6.554, 11.995, 20.78], [-3.054, 17.067, 20.654], [0.773, 15.08, 22.699], [0.405, 12.365, 22.72], [0.028, 9.634, 22.721], [-0.349, 6.904, 22.72], [-1.918, 15.46, 22.609], [-2.299, 12.776, 22.701], [-2.702, 10.013, 22.719], [-4.603, 15.849, 22.701], [-5.014, 13.146, 22.721], [-5.418, 10.379, 22.7], [-0.751, 13.907, 24.67], [-1.14, 11.186, 24.67], [-1.528, 8.466, 24.67], [1.97, 13.518, 24.67], [-3.472, 14.296, 24.67], [-3.86, 11.575, 24.67], [-4.249, 8.854, 24.67], [1.581, 10.798, 24.67], [-6.581, 11.964, 24.67], [-3.083, 17.017, 24.67], [0.804, 15.073, 26.633], [0.415, 12.352, 26.633], [0.026, 9.632, 26.633], [-0.362, 6.911, 26.633], [-1.917, 15.462, 26.633], [-2.306, 12.741, 26.633], [-2.694, 10.02, 26.633], [-4.638, 15.851, 26.633], [-5.026, 13.13, 26.633], [-5.415, 10.409, 26.633]]}, "notes_on_the_results": {"warnings": ["The ceramic itself would cleave for less than the work of adhesion, at 0.43 J/m²."]}, "run_times": ["search of a film's placings with PET-MAD (100 atoms): 51 s on 16 vCPUs (AMD EPYC).", "r²SCAN+rVV10 relaxation of a slab, 5 runs (40 to 100 atoms): 26 to 232 s each on 16 vCPUs (AMD EPYC, Intel Xeon).", "r²SCAN+rVV10 levels of a slab (100 atoms): 76 s on 16 vCPUs (AMD EPYC)."]}